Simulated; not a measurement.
{"formula": "CsThBr5", "space_group": "C2/c", "property": "orbital make-up of the electronic states", "method": {"name": "r²SCAN+rVV10, with Löwdin's projections of the states", "program": "our DFT code", "known_error": "In our tests on 61 crystals, our DFT code and VASP agreed within 0.05 eV on a centre and 1 point on a share nine times in ten, but another choice of orbitals often changes a share by 10 to 60% of itself, and typically moves a centre by 0.1 eV, or by 0.3 for an early metal's d and 0.7 for a metal's p."}, "notes": ["Our DFT code projects the states on free atoms' orbitals, made orthogonal by Löwdin's method, and our own script averages over energy, so counts and shares are approximate.", "A shell's centre is the mean energy of the middle 80% of its filled states, over all its element's atoms, and its marks are the means around their 10% and 90% points. Its count includes its share of the bonds, so a formally empty shell has one too.", "Energies are from the valence-band top, and states are counted down to −12 eV, or −17 for Cs 5p, Th 6d and Br 4p. A shell may have gaps between its marks, so its centre is a mean and needn't be a level. Weight in a distant band can pull a mark far out, and the centre too.", "The shares of the highest filled and the lowest empty state are means over any states that are degenerate with them. Those within 0.3 eV can differ, since a flatter band nearby can outweigh that state.", "In reality the 5f states of Th are much changed by spin–orbit coupling and by correlation, which are left out, so their figures are only a rough guide.", "The rest of the states lies in shells that aren't named, such as most elements' outer s, or in no orbital, as between the atoms. Most metals' empty p shells aren't projected on, so their neighbours' counts and shares take in part of that weight.", "The empty d shell of Cs isn't projected on, so the other atoms' shares take in part of that weight.", "The d shell of Th is wide enough to take in part of the neighbours' states, so its weight in the filled states can be too high.", "The f shell of Th is empty in the free atom, so its count is mixed in from other states, and its weight in the filled states depends much on the projection.", "r²SCAN puts the empty f levels of Th too low, so their share of the lowest empty states can be too high.", "These states are calculated without spin–orbit coupling, which would split Br 4p, Cs 5p, Th 5f and Th 6d.", "The remaining notes are on the crystal's structure and ground state.", "The gap of a halide in r²SCAN+rVV10 is typically 25 to 35% too narrow, by our tests.", "With spin–orbit coupling a gap in r²SCAN+rVV10 is usually too narrow, so it needn't be nearer the real one than the gap without."], "caution": "The crystal's structure or ground state is in some doubt; see the notes after the results.", "structure": {"cell": {"a": 12.657, "b": 7.857, "c": 11.909, "beta": 115.03}, "sites": [["Cs", "4e", 0, 0.5063, 0.25], ["Th", "4a", 0, 0, 0], ["Br", "4e", 0, 0.0256, 0.25], ["Br", "8f", 0.1319, 0.2996, 0.0515], ["Br", "8f", 0.1954, 0.2041, 0.6138]], "relaxed_in": "r²SCAN+rVV10", "starting_structure": "a calculated one from the Alexandria database"}, "values": {"filled_shells": {"Cs 5p": {"electrons_per_atom": 6.0, "centre_eV": -6.54, "lower_mark_eV": -6.6, "upper_mark_eV": -6.5}, "Th 6d": {"electrons_per_atom": 2.1, "centre_eV": null, "lower_mark_eV": null, "upper_mark_eV": -0.9}, "Th 5f": {"electrons_per_atom": 0.7, "centre_eV": -0.82, "lower_mark_eV": -1.8, "upper_mark_eV": -0.2}, "Br 4p": {"electrons_per_atom": 5.4, "centre_eV": -1.24, "lower_mark_eV": -2.4, "upper_mark_eV": -0.2}}, "shares_within_0.3_eV_of_the_valence_band_top_percent": {"Br 4p": 94, "Th 5f": 2, "Th 6d": 2, "the rest": 1}, "shares_within_0.3_eV_of_the_conduction_band_bottom_percent": {"Th 5f": 80, "Th 6d": 13, "Br 4p": 3, "the rest": 3}, "shares_of_the_highest_filled_state_percent": {"Br 4p": 95, "Th 5f": 4, "the rest": 1}, "shares_of_the_lowest_empty_state_percent": {"Th 5f": 93, "Br 4p": 2, "the rest": 6}}, "ground_state": {"method": "r²SCAN+rVV10", "program": "our DFT code", "energy_above_hull_meV_per_atom": 82, "magnetic_order": "none"}, "notes_on_the_results": {"notes": ["Part of Th 6d lies far down, among the s bands, which pull its lower mark down to −13.4 eV, and can pull its centre too, which comes out at −3.26 eV, so neither is given as a value.", "The highest energy at which Cs 5p holds most of the states is −6.47 eV, and the next band begins 2.85 eV above that.", "The remaining notes are on the crystal's structure and ground state.", "The crystal's relaxation moved far from the starting structure."]}, "run_times": {"this_property": ["Our DFT code, r²SCAN+rVV10 single point with density of states (14 atoms, 4×4×4 k-mesh, 9×9×9 k-mesh for the density of states): 75 s on 16 vCPUs (Intel Xeon)."]}}